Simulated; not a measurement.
{"formula": "KAgAlF6", "space_group": "C2", "property": "magnetic ground state among collinear orders", "method": {"name": "r²SCAN", "program": "dft", "known_error": "On insulators without a U in our tests, it told rightly whether a magnet has a net moment or is an antiferromagnet in 124 of 135, missed measured ordered moments by 0.4 μB on average, and gave an order to 9 of 22 that really have none. Its competing phases and elements may have used any of our builds. Put on one zero, their energies agreed within 0.13 meV per atom in nine of ten, but about one magnetic run in fifty ended in another state."}, "notes": ["The moments are spins alone, and a site's is that within a sphere whose radius is about 0.4 of its atom's shortest bond.", "A label such as F1 counts that element's sites, in the structure's order."], "caution": "Some of these results are doubtful; see the notes after them.", "structure": {"cell": {"a": 5.608, "b": 9.224, "c": 5.477, "beta": 91.62}, "sites": [["K", "2a", 0, 0, 0], ["Ag", "2b", 0, 0.6702, 0.5], ["Al", "2b", 0, 0.3336, 0.5], ["F", "4c", 0.1203, 0.4828, 0.6926], ["F", "4c", 0.1273, 0.2065, 0.7056], ["F", "4c", 0.2195, 0.834, 0.6692]], "relaxed_in": "r²SCAN", "starting_structure": "a calculated one from the Alexandria database"}, "values": {"magnetic_order": "ferromagnetic", "kind_of_order_is_decided_in_this_method": false, "net_moment_μB_per_formula_unit": 1.0, "magnetisation_T": 0.082, "site_moments_μB": {"Ag": 0.58, "F1": 0.1, "F3": 0.09}, "list_of_orders": [{"order": "spins opposed in none of the Ag–Ag pairs at 5.40 Å and all at 5.48 Å", "energy_meV_per_magnetic_atom": 0.0}, {"order": "parallel spins", "energy_meV_per_magnetic_atom": 0}, {"order": "spins opposed in half of the Ag–Ag pairs at 5.40 Å and all at 5.48 Å", "energy_meV_per_magnetic_atom": 0.2}, {"order": "spins opposed in half of the Ag–Ag pairs at 5.40 Å and none at 5.48 Å", "energy_meV_per_magnetic_atom": 0.3}, {"order": "spins opposed in all of the Ag–Ag pairs at 5.40 Å and all at 5.48 Å", "energy_meV_per_magnetic_atom": 0.3}]}, "ground_state": {"method": "r²SCAN", "program": "dft", "energy_above_hull_meV_per_atom": 51}, "notes_on_the_results": {"notes": ["By their coarse meshes of k-points, the list's energies can be several meV off.", "The lowest orders that were compared lie within 1 meV per magnetic atom of each other, so in this method the crystal would order only below about 10 K, if at all, unless other pairs of spins couple more strongly.", "The magnetic order is undecided, since the lowest states are too close to rank with confidence. One of them has opposed spins and no net moment, and the values are for another.", "This is the lowest state found from seven collinear starts. The list's distances and energies, per Ag, are from rougher runs with fewer k-points, on the structure relaxed from parallel spins. With the full k-points, and relaxed only where that promised a gain, the best other state lies within 0.1 meV per Ag of it. In the rougher runs, an opposed order at +0.3 meV per Ag has a gap in r²SCAN that is 0.13 eV wider than parallel spins'. The list leaves out further states, from +0.3 up.", "Without a U, the gap in r²SCAN of a compound with moments on an open d shell can be several times too narrow."]}}